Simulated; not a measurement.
{"formula": "RbAg2TiF8", "space_group": "P-1", "property": "orbital make-up of the electronic states", "method": {"name": "r²SCAN, with Löwdin's projections of the states", "program": "our DFT code", "known_error": "In our tests on 61 crystals, our DFT code and VASP agreed within 0.05 eV on a centre and 1 point on a share nine times in ten, but another choice of orbitals often changes a share by 10 to 60% of itself, and typically moves a centre by 0.1 eV, or by 0.3 for an early metal's d and 0.7 for a metal's p."}, "notes": ["Our DFT code projects the states on free atoms' orbitals, made orthogonal by Löwdin's method, and our own script averages over energy, so counts and shares are approximate.", "A shell's centre is the mean energy of the middle 80% of its filled states, over all its element's atoms, and its marks are the means around their 10% and 90% points. Its count includes its share of the bonds, so a formally empty shell has one too.", "What a shell has below the lowest energy that is counted, as in the 2s bands of N, O and F, is left out, so its count can be short.", "Energies are from the valence-band top, and states are counted down to −12 eV, or −17 for Rb 4p. A shell may have gaps between its marks, so its centre is a mean and needn't be a level. Weight in a distant band can pull a mark far out, and the centre too.", "The shares of the highest filled and the lowest empty state are means over any states that are degenerate with them. Those within 0.3 eV can differ, since a flatter band nearby can outweigh that state.", "The rest of the states lies in shells that aren't named, such as most elements' outer s, or in no orbital, as between the atoms. Most metals' empty p shells aren't projected on, so their neighbours' counts and shares take in part of that weight.", "These states are calculated without spin–orbit coupling, which would split Rb 4p.", "The remaining notes are on the crystal's structure and ground state.", "r²SCAN can choose the wrong magnetic order, or give one to a crystal that really has none."], "caution": "The crystal's structure or ground state is in some doubt; see the notes after the results.", "structure": {"cell": {"a": 4.868, "b": 5.445, "c": 7.702, "alpha": 102.24, "beta": 98.83, "gamma": 84.42}, "sites": [["Rb", "1a", 0, 0, 0], ["Ag", "2i", 0.4245, 0.4756, 0.7648], ["Ti", "1b", 0, 0, 0.5], ["F", "2i", 0.1264, 0.7703, 0.3065], ["F", "2i", 0.2214, 0.8274, 0.6635], ["F", "2i", 0.2844, 0.2154, 0.5099], ["F", "2i", 0.4593, 0.2694, 0.9858]], "relaxed_in": "r²SCAN", "starting_structure": "a calculated one from the Alexandria database"}, "values": {"filled_shells": {"Rb 4p": {"electrons_per_atom": 6.0, "centre_eV": -8.55, "lower_mark_eV": -8.7, "upper_mark_eV": -8.1}, "Ag 4d": {"electrons_per_atom": 9.6, "centre_eV": -1.89, "lower_mark_eV": -4.3, "upper_mark_eV": -0.8}, "Ti 3d": {"electrons_per_atom": 1.7, "centre_eV": -5.17, "lower_mark_eV": -5.9, "upper_mark_eV": -3.5}, "F 2p": {"electrons_per_atom": 5.6, "centre_eV": -3.83, "lower_mark_eV": -5.4, "upper_mark_eV": -2.0}}, "shares_within_0.3_eV_of_the_valence_band_top_percent": {"Ag 4d": 63, "F 2p": 33, "Ti 3d": 1, "the rest": 3}, "shares_within_0.3_eV_of_the_conduction_band_bottom_percent": {"Ag 4d": 60, "F 2p": 36, "Ti 3d": 1, "the rest": 2}, "shares_of_the_highest_filled_state_percent": {"Ag 4d": 63, "F 2p": 34, "the rest": 2}, "shares_of_the_lowest_empty_state_percent": {"Ag 4d": 61, "F 2p": 34, "Ti 3d": 2, "the rest": 3}, "other_spins_edge_below_the_valence_band_top_eV": 0.24, "other_spins_edge_above_the_conduction_band_bottom_eV": 2.27, "top_and_bottom_have_opposite_spins": false}, "ground_state": {"method": "r²SCAN", "program": "our DFT code", "energy_above_hull_meV_per_atom": 70, "magnetic_order": "ferromagnetic", "kind_of_order_is_decided_in_this_method": false}, "notes_on_the_results": {"notes": ["The highest energy at which Rb 4p holds most of the states is −8.39 eV, and the next band begins 2.35 eV above that.", "The remaining notes are on the crystal's structure and ground state.", "The magnetic order is undecided, since the lowest states are too close to rank with confidence.", "The gap depends on the order: in r²SCAN and on the same k-points, another state, with opposed spins and no net moment, has a gap that is 0.09 eV wider.", "In r²SCAN, a gap as narrow as this crystal's is often half the real one, or less."]}, "run_times": {"this_property": ["Our DFT code, r²SCAN single point with density of states (12 atoms, 144 k-points, 1,056-point k-mesh for the density of states, spin-polarised): 52 s on 16 vCPUs (AMD EPYC)."]}}